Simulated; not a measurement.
{"kind": "a ferroelectric domain wall's energy and its barrier to moving", "material": "ZrO₂", "phase": "the polar orthorhombic phase (Pca2₁), with its long axis a, its polar and spacer layers of oxygen stacked along b, and its polar axis c. Its non-polar parent is taken as the cubic fluorite", "condition": "a bulk crystal strained across its polar axis, by +1% in both directions, with c relaxed, as in a film", "wall": "180° wall on (010), with the tetragonal pattern kept and the polar layers in register", "domains": "B is A under the operation (−a,b,−c) about a cation's site of the cubic fluorite. The tetragonal pattern is the oxygen columns' alternating shift along a.", "route": "As the wall moves, each oxygen stays within its own tetrahedron of cations.", "method": "Plane-wave PAW DFT at 0 K, with no applied field and no zero-point energy, in our DFT code, whose builds are named with the runs below. The main method is r²SCAN+rVV10, on whose forces the structures were relaxed. The periodic cell has 132 sites and two walls, and is 56 Å long. Its first two vectors are the single domain's, and its third was free, under that domain's own stress, so that the energies are enthalpies. The two domains were joined at a plane and relaxed, from 1 start. The learned potential PET-MAD then relaxed 15 shaken or shifted copies of one wall, and DFT tried 2 of the other forms that it found. The step is a climbing elastic band of 7 images, on which one wall moves by 5.11 Å to its next like place, everywhere at once. PET-MAD relaxed 4 starting paths, and DFT 1 of them, with steps that the potential proposed. For those starts and steps, a rough term for long-range electric fields was added to the potential. All that was done again in r²SCAN and PBEsol, each from its own relaxed crystal. The values in LDA and HSE06 are single points on the main method's structures, stretched to each one's own lattice, which tend to agree better than separate relaxations would. At this wall the LDA can favour the form halfway through a step, where it usually has no point. So its barriers, which count from a band's ends, can lie far under its highest climbs, as they did by 21 to 69% in three alloys that are rich in Zr. Our DFT code's energies are on a 4×4×1 k-mesh through Γ, where the relaxations had it shifted, at a cutoff of 540 eV (510 in HSE06). Its search for lower electronic states was on for each of those points, which were closed shells, without spin. A real wall moves far more easily, by small nuclei and with the help of heat.", "numerical_checks": "In a few early wurtzites and PbTiO₃, VASP's wall energies and barriers on the same structures lay within 3% of these. In 19 walls a search three times as wide changed no energy by over 0.1%, and lowered no barrier by over 3.4 mJ/m² (7%). In short cells of 17 wurtzites and PbTiO₃ the RPA's wall energies lay 3 to 14% over r²SCAN's, and its barriers within 9%. In AgI, CuI and CuBr its energies were 25 to 290% higher, and its barriers up to 41%. In nine fluorites its energies lay within 3%, but for the Pbca wall's, which were about 10 mJ/m² (35 to 71%) lower, and its barriers were up to 54% higher. In longer cells GaN's values moved by under 1%, and the energy and barrier of PbTiO₃'s 90° wall by 1.5 and 11%.", "series": ["The 180° wall on (010), with the tetragonal pattern kept and the polar layers in register, moving so that each oxygen stays within its own tetrahedron of cations, in bulk ZrO₂ that is strained across its polar axis, changing the biaxial strain"], "lab_check": "No measured wall energy, barrier or binding energy was found for HfO₂ or ZrO₂, so these values are unchecked. Of the first twelve 180° walls calculated in Hf₀.₅Zr₀.₅O₂, the main method's lowest is the one that is locally Pbca, which is the one that has been imaged (PMC8814215). That is a weak test, since earlier calculations agree. A preprint's line scans find more La at two of HfO₂'s walls than in the domains (arXiv:2603.15041), and our mark, set beforehand, was that La paired with a vacancy binds by over 0.05 eV at more than half of the walls. It does so at four of the six that were calculated, one of them by only 0.07 eV, and the other two give no binding, since the vacancy hops. That too is weak, as it tests only a sign, and our rule for telling a hop was settled after those runs.", "wall_energy_mJ_per_m2": {"r²SCAN+rVV10": 287.8, "r²SCAN": 256.9, "PBEsol": 281.5, "LDA": 329.2, "HSE06": 249.3}, "barrier_to_one_step_mJ_per_m2": {"r²SCAN+rVV10": 14.5, "r²SCAN": 16.6, "PBEsol": 16.6, "LDA": 9.8, "HSE06": 19.0}, "agreement": "The methods agree on the sign of the wall's energy, and span 24% of the largest value. The methods agree on the sign of the barrier, and span 48% of the largest value.", "frame": "The wall lies in the xy plane, with the domain A above it and B below, and a step moves it upwards, so that B grows. From the non-polar parent, A's cations are shifted against its anions towards +x, and B's towards −x, and at a 90° wall both towards +z as well. A row is a line of atoms along x.", "in_r²SCAN+rVV10": {"single_domain": {"lattice_Å": {"a": 5.324, "b": 5.111, "c": 5.052}, "tensile_stress_GPa": {"a": 4.2, "b": 4.4, "c": 0.0}, "change_of_polarisation_as_the_wall_passes_by_Berry_phases_µC_per_cm2": 99.8}, "expansion_across_the_wall_pm": 9, "offset_of_A's_cation_lattice_from_B's_along_x_and_y_pm": [0, 0], "rows_across_the_wall": {"columns": "element, height above the wall (Å), shift along x (Å) from the middle of its four cations in the cubic parent", "rows": ["O -7.7 0.528", "O -7.7 0.537", "O -5.1 0.010", "O -5.1 0.013", "O -2.5 0.379", "O -2.5 0.442", "O 0.0 -0.003", "O 0.0 0.000", "O 2.6 -0.381", "O 2.6 -0.442", "O 5.1 -0.010", "O 5.1 -0.013", "O 7.7 -0.529", "O 7.7 -0.536"]}, "bonds_and_charges": {"about": "An ion's neighbours are the counter-ions within 1.27 times the mean of its three shortest bonds.", "in_a_domain": {"O": {"least_and_most_Bader_charge": [-1.35, -1.34]}, "Zr": {"ions_by_number_of_neighbours": {"7": 4}, "shortest_mean_longest_bond_Å": [2.044, 2.17, 2.282], "least_and_most_Bader_charge": [2.69, 2.69]}}, "within_2.9_Å_of_the_wall": {"O": {"least_and_most_Bader_charge": [-1.36, -1.33]}, "Zr": {"ions_by_number_of_neighbours": {"7": 4}, "shortest_mean_longest_bond_Å": [2.038, 2.189, 2.441], "least_and_most_Bader_charge": [2.69, 2.69]}}, "the_same_at_the_top_of_the_step": {"Zr": {"ions_by_number_of_neighbours": {"7": 6}, "shortest_mean_longest_bond_Å": [2.026, 2.193, 2.465], "least_and_most_Bader_charge": [2.69, 2.69]}, "O": {"least_and_most_Bader_charge": [-1.36, -1.33]}}}, "step": {"wall's_area_in_the_cell_Å2": 26.9, "images'_energies_meV": [0, 17, 24, 11, 6, 16, 24, 18, 0], "share_of_the_step's_dipole_by_formal_charges": [0.0, 0.15, 0.26, 0.4, 0.51, 0.61, 0.72, 0.85, 1.0], "furthest_move": "O, by 1.03 Å", "order": "The cell's 2 moving rows go together.", "field_that_would_tilt_every_image_below_the_start_to_first_order_MV_per_cm": 1.3}}, "in_r²SCAN": {"lattice_Å": {"a": 5.339, "b": 5.122, "c": 5.068}, "tensile_stress_GPa": {"a": 3.9, "b": 4.3, "c": 0.0}, "change_of_polarisation_as_the_wall_passes_by_Berry_phases_µC_per_cm2": 94.6}, "in_PBEsol": {"lattice_Å": {"a": 5.309, "b": 5.101, "c": 5.039}, "tensile_stress_GPa": {"a": 4.1, "b": 4.3, "c": 0.0}, "change_of_polarisation_as_the_wall_passes_by_Berry_phases_µC_per_cm2": 101.5}, "band_edges": {"about": "On the k-mesh, with the potentials lined up in the middles of the domains.", "r²SCAN+rVV10": {"gap_of_a_single_domain_eV": 4.404, "gap_of_the_cell_with_walls_eV": 4.355, "shifts_of_its_valence_and_conduction_edges_eV": [0.08, 0.03]}, "HSE06": {"gap_of_a_single_domain_eV": 5.529, "gap_of_the_cell_with_walls_eV": 5.493, "shifts_of_its_valence_and_conduction_edges_eV": [0.07, 0.04]}}, "structure_in_r²SCAN+rVV10": {"about": "The atoms within 5.5 Å of the plane where the domains were joined, in Å.", "cell": [[5.052, 0.0, 0.0], [0.0, 5.324, 0.0], [0.0, 0.003, 56.403]], "atoms": ["O 1.276 1.190 -5.301", "O 3.802 1.473 -5.301", "O 1.278 3.842 -4.987", "O 3.804 4.145 -4.987", "Zr -0.007 2.526 -3.938", "Zr 2.519 0.137 -3.938", "O 1.672 1.860 -2.832", "O 4.199 0.803 -2.832", "O 1.735 4.556 -2.314", "O 4.261 3.431 -2.315", "Zr 0.068 -0.080 -1.243", "Zr 2.595 2.743 -1.243", "O 1.260 1.124 0.004", "O 3.787 1.538 0.003", "O 1.263 3.729 0.002", "O 3.789 4.257 0.002", "Zr -0.067 2.742 1.247", "Zr 2.458 -0.081 1.247", "O 0.852 1.859 2.838", "O 3.378 0.801 2.838", "O 0.790 4.554 2.320", "O 3.316 3.430 2.319", "Zr 0.006 0.136 3.943", "Zr 2.532 2.525 3.942", "O 1.250 1.188 5.307", "O 3.776 1.473 5.306", "O 1.247 3.841 4.993", "O 3.773 4.144 4.994"]}, "run_times": ["r²SCAN+rVV10 relaxation of the unit cell in our DFT code, with starts or steps proposed by the learned potential PET-MAD, and its Berry phases, 2 runs (12 atoms): 42 to 116 s each on 8 vCPUs (AMD EPYC).", "r²SCAN+rVV10 relaxations and elastic bands of a clean wall in our DFT code, with starts or steps proposed by the learned potential PET-MAD and a rough term for long-range fields (132 atoms): 2,708 s on 16 vCPUs (AMD EPYC).", "r²SCAN+rVV10 single points in our DFT code, with a search for lower electronic states (132 atoms): 593 s on 16 vCPUs (AMD EPYC).", "LDA relaxation of the unit cell in our DFT code, with starts or steps proposed by the learned potential PET-MAD, and its Berry phases, 2 runs (12 atoms): 42 to 49 s each on 8 vCPUs (AMD EPYC).", "LDA single points in our DFT code, with a search for lower electronic states (132 atoms): 260 s on 16 vCPUs (AMD EPYC).", "HSE06 relaxation of the unit cell in our DFT code, with starts or steps proposed by the learned potential PET-MAD, 2 runs (12 atoms): 51 to 88 s each on 8 vCPUs (AMD EPYC).", "HSE06 single points in our DFT code, with a search for lower electronic states (132 atoms): 101 s on one H200.", "r²SCAN relaxation of the unit cell in our DFT code, with starts or steps proposed by the learned potential PET-MAD, and its Berry phases, 2 runs (12 atoms): 49 to 115 s each on 8 vCPUs (AMD EPYC).", "r²SCAN relaxations and elastic bands of a clean wall in our DFT code, with starts or steps proposed by the learned potential PET-MAD and a rough term for long-range fields (132 atoms): 2,704 s on 16 vCPUs (AMD EPYC).", "r²SCAN single points in our DFT code, with a search for lower electronic states (132 atoms): 887 s on 16 vCPUs (AMD EPYC).", "PBEsol relaxation of the unit cell in our DFT code, with starts or steps proposed by the learned potential PET-MAD, and its Berry phases, 2 runs (12 atoms): 51 to 111 s each on 8 vCPUs (AMD EPYC).", "PBEsol relaxations and elastic bands of a clean wall in our DFT code, with starts or steps proposed by the learned potential PET-MAD and a rough term for long-range fields (132 atoms): 2,342 s on 16 vCPUs (AMD EPYC).", "PBEsol single points in our DFT code, with a search for lower electronic states (132 atoms): 161 s on 16 vCPUs (AMD EPYC)."]}